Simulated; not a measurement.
{"material": "amorphous SiO₂/largely crystalline HfO₂ with an oxide layer of 75% Lu and 25% Pm", "family": "dipole layers between amorphous silica and largely crystalline hafnia", "design": {"dopant": "Pm", "codopant": "Lu", "share": 75}, "added_cations_1e14_per_cm2": {"Lu": 5.44, "Pm": 1.81}, "method": "Learned potentials made this structure. NEP89 quenched the two films, and PET-MAD relaxed them, and then, with every mass set to 25 u, melted the middle of the stack at 5000 K, held it at 3200 K for 4.5 ps, cooled it to 1400 K in 9 ps and then to 100 K, and relaxed it. r²SCAN in our DFT code at 500 eV (PAW, Γ point, dipole correction) then relaxed it for up to 12 steps, towards 0.12 eV/Å. Atoms tagged 0 stayed where the potentials put them, and those tagged 2 moved as one body. The undoped stacks' and crystalline oxides' values were calculated beforehand in our DFT code, with the same PAW files. A threshold shift is the vacuum step of a blank, which is the same stack with a layer of HfO₂, less this stack's. The learned potential is poor for open 4f shells, so it melted La in place of Pm, and only the DFT relaxation tells the two apart. There Pm is trivalent, with its 4f electrons held in the core, so their levels are left out of the gap.", "check_against_measurements": "This method missed its check: for six elements, differences between mean shifts were 0.32 V off, where 0.25 was allowed and predicting no change gives 0.44. That supports a large change's direction, and not its size. The other quantities are unchecked. No measured shift was compared for Lu. No measured shift was compared for Pm.", "limits": "There is no silicon channel, gate metal or fixed charge, and the layer was put at the interface by hand. The potentials have no explicit long-range electrostatics. PET-MAD's energies favour large dipoles more than r²SCAN's do, so it probably exaggerates differences between layers. The slab's free faces can set its gap. The melt's height is fixed by an assumed volume for each oxide, which the added thickness mostly repeats.", "note": "This is one small glass. Its step scatters from glass to glass by 0.6 to 1.2 V, depending on the layer, so only the mean of many is a prediction. A state's shares are as our DFT code divides it among the atoms, and another division would give other shares.", "caution": "Some of these results are doubtful; see the notes after them.", "zero_of_the_shifts": "The blank only adds HfO₂ to HfO₂, which should shift nothing, yet its vacuum step lies 0.26 ± 0.05 V from that of the stack with no layer, for an unknown cause. So the zero of these shifts is unsure by about that much, and those from the blank were mostly more negative than the measured ones.", "threshold_shift_of_all_cells_V": {"mean": -0.288, "standard_error": 0.068, "cells": 128, "mean_from_the_stack_with_no_layer": -0.024}, "r2SCAN": {"vacuum_step_hafnia_less_silica_eV": -0.718, "slab_gap_eV": 4.004, "highest_filled_state_shares": {"O": 0.9, "Si": 0.0, "Hf": 0.02, "Pm": 0.01, "Lu": 0.07}, "lowest_empty_state_shares": {"O": 0.41, "Si": 0.01, "Hf": 0.57, "Pm": 0.0, "Lu": 0.01}, "threshold_shift_V": -0.62, "largest_force_left_eV_per_angstrom": 1.168, "dopants": {"Lu": {"effective_coordination_number": 5.2, "oxygen_bond_angstrom": 2.198, "share_of_its_oxygens_on_Si": 0.24, "share_of_its_oxygens_on_Hf": 0.68}, "Pm": {"effective_coordination_number": 6.22, "oxygen_bond_angstrom": 2.411, "share_of_its_oxygens_on_Si": 0.4, "share_of_its_oxygens_on_Hf": 0.53}}, "Si_O_Si_bridges": 44, "oxygens_on_one_Si": 8, "O_O_bonds": 0}, "structure_from_the_learned_potentials": {"cell_angstrom": [10.5, 10.5, 30.0], "elements": "O Si O O O O Si O O O Si O O O Si O O Si O Si O Si O O O Si O Si Si O Si Si O O O O Si O O O O O Si O O O O O Si Si Si Si O O O O O O O O Si O O Si Si Si O O Si O Si O Hf O O O Hf Hf Hf O O O Hf Hf O O O Hf Hf O O Hf O O O O Hf O O Hf Hf Hf O O O O O O Hf O Hf O O O O O Hf O Hf Hf O Hf O Hf O O O O O O Hf O Hf O O O O O Hf Hf O O O O O O O O O O Pm O Lu Lu Lu O Lu O Lu Pm Lu O O O", "tags": "10101111011001011011101010001011110111000010000100101010010000010110110022222221112212211212111112211222112221112121212121212121221122121211121111111111111111111111", "positions_angstrom": [[7.655, 10.132, 11.199], [9.276, 6.598, 9.212], [1.424, 10.399, 10.793], [2.996, 5.014, 5.495], [9.269, 2.703, 13.813], [6.464, 6.782, 12.201], [5.202, 3.399, 14.048], [9.981, 10.486, 12.545], [1.563, 6.036, 7.226], [8.689, 6.441, 10.722], [0.224, 0.804, 11.342], [9.256, 2.443, 7.78], [2.486, 1.594, 9.22], [5.326, 9.663, 16.767], [8.118, 1.306, 7.669], [9.588, 1.013, 10.205], [4.195, 2.333, 13.453], [5.619, 5.34, 8.766], [2.028, 0.792, 13.601], [2.893, 0.358, 10.282], [4.702, 4.116, 15.394], [3.418, 9.474, 7.749], [7.353, 6.436, 15.92], [8.483, 7.932, 8.694], [2.747, 9.865, 16.118], [4.455, 5.193, 6.198], [5.246, 6.572, 5.836], [1.819, 4.564, 6.563], [3.573, 0.845, 13.227], [4.248, 5.209, 7.856], [4.224, 9.508, 15.554], [1.306, 3.54, 10.522], [3.666, 6.162, 11.924], [0.889, 4.989, 11.321], [0.328, 7.123, 9.159], [5.4, 4.658, 13.019], [8.43, 9.879, 12.614], [2.866, 3.805, 10.976], [0.644, 3.569, 9.067], [4.739, 2.2, 7.912], [10.146, 8.079, 6.785], [4.772, 8.794, 7.174], [8.135, 6.794, 12.231], [6.522, 4.073, 8.247], [7.016, 1.912, 6.635], [3.622, 9.763, 9.352], [6.17, 6.789, 8.294], [3.789, 0.624, 11.592], [5.922, 2.996, 7.156], [5.887, 7.631, 6.921], [7.99, 1.073, 10.525], [8.675, 8.676, 7.268], [4.057, 7.899, 15.257], [8.685, 10.321, 7.317], [0.677, 2.408, 11.551], [0.257, 4.085, 6.46], [2.465, 3.141, 7.084], [9.486, 3.807, 18.746], [2.119, 8.528, 7.602], [7.323, 1.287, 9.084], [10.026, 3.853, 7.913], [3.101, 0.407, 7.016], [5.366, 3.873, 5.896], [5.265, 5.743, 11.837], [0.922, 7.451, 7.665], [7.879, 2.048, 13.342], [7.689, 2.191, 11.692], [9.201, 5.213, 8.314], [2.486, 5.031, 12.07], [5.494, 5.211, 10.345], [3.167, 1.871, 7.764], [7.318, 8.254, 6.431], [9.616, 2.329, 22.975], [8.261, 9.333, 24.436], [3.01, 5.828, 24.445], [8.26, 5.828, 24.437], [9.628, 5.828, 22.968], [6.959, 4.076, 24.074], [9.628, 9.33, 22.967], [4.664, 5.95, 17.319], [9.288, 0.548, 18.845], [9.124, 9.304, 20.82], [1.714, 7.578, 24.075], [6.965, 7.579, 24.067], [3.535, 7.966, 18.668], [8.202, 0.593, 22.485], [5.811, 2.331, 24.503], [0.019, 9.328, 19.175], [7.99, 7.412, 20.359], [2.952, 4.071, 22.494], [1.526, 2.192, 20.309], [1.706, 0.581, 24.082], [6.256, 7.712, 19.258], [4.143, 9.33, 20.807], [8.844, 8.075, 18.571], [1.279, 0.279, 18.558], [8.875, 7.692, 16.587], [0.558, 2.329, 24.505], [5.481, 4.076, 22.69], [5.037, 9.372, 18.826], [2.699, 3.887, 20.379], [4.376, 5.829, 22.973], [0.232, 4.076, 22.692], [5.82, 5.834, 24.495], [4.086, 3.954, 18.85], [8.261, 9.412, 15.925], [2.964, 7.581, 22.491], [5.48, 0.583, 22.691], [4.364, 2.33, 22.982], [6.902, 2.431, 20.449], [2.688, 0.55, 20.347], [1.465, 9.318, 20.667], [5.821, 9.327, 24.497], [9.41, 5.921, 20.491], [5.491, 7.58, 22.679], [8.466, 8.293, 12.832], [6.959, 0.582, 24.074], [6.686, 0.086, 19.159], [4.375, 9.33, 22.975], [0.362, 5.558, 18.625], [3.002, 2.332, 24.463], [2.56, 7.53, 20.399], [8.203, 4.07, 22.486], [8.129, 4.083, 20.314], [0.569, 5.832, 24.499], [6.595, 2.201, 17.147], [3.01, 9.332, 24.447], [3.998, 0.628, 18.824], [0.232, 0.583, 22.691], [2.951, 0.592, 22.496], [5.394, 5.787, 19.174], [4.119, 5.919, 20.765], [1.707, 4.076, 24.081], [8.252, 2.331, 24.454], [9.645, 5.803, 17.047], [0.243, 7.58, 22.682], [6.898, 5.749, 20.737], [8.216, 7.581, 22.481], [8.121, 0.807, 20.462], [0.394, 2.167, 18.311], [1.008, 7.56, 18.875], [0.568, 9.326, 24.498], [4.488, 10.344, 14.159], [9.355, 2.358, 20.916], [1.522, 3.914, 18.621], [1.769, 5.777, 16.969], [0.266, 8.636, 16.539], [1.979, 4.789, 13.563], [7.769, 0.437, 13.667], [6.828, 4.415, 18.668], [0.769, 0.449, 15.497], [6.717, 2.803, 14.194], [5.369, 6.272, 15.462], [7.776, 0.483, 17.16], [10.38, 4.362, 13.222], [4.046, 2.285, 20.895], [2.981, 4.109, 16.928], [8.858, 5.741, 13.198], [5.445, 2.254, 18.949], [8.072, 3.971, 16.688], [2.234, 7.81, 16.907], [1.647, 2.333, 16.677], [1.638, 5.69, 20.425], [9.496, 1.865, 16.719]]}, "structure_after_r2SCAN": {"cell_angstrom": [10.5, 10.5, 30.0], "elements": "O Si O O O O Si O O O Si O O O Si O O Si O Si O Si O O O Si O Si Si O Si Si O O O O Si O O O O O Si O O O O O Si Si Si Si O O O O O O O O Si O O Si Si Si O O Si O Si O Hf O O O Hf Hf Hf O O O Hf Hf O O O Hf Hf O O Hf O O O O Hf O O Hf Hf Hf O O O O O O Hf O Hf O O O O O Hf O Hf Hf O Hf O Hf O O O O O O Hf O Hf O O O O O Hf Hf O O O O O O O O O O Pm O Lu Lu Lu O Lu O Lu Pm Lu O O O", "tags": "10101111011001011011101010001011110111000010000100101010010000010110110022222221112212211212111112211222112221112121212121212121221122121211121111111111111111111111", "positions_angstrom": [[7.444, 10.178, 11.17], [9.276, 6.598, 9.212], [1.392, 10.221, 10.648], [2.996, 5.014, 5.495], [9.047, 2.929, 13.894], [6.383, 6.456, 12.296], [4.946, 3.08, 13.887], [9.864, 10.286, 12.517], [1.563, 6.036, 7.226], [8.654, 6.347, 10.737], [0.294, 0.63, 11.413], [9.256, 2.443, 7.78], [2.486, 1.594, 9.22], [4.711, 8.982, 16.194], [8.118, 1.306, 7.669], [9.614, 0.733, 10.217], [3.8, 2.019, 13.633], [5.619, 5.34, 8.766], [1.617, 0.564, 13.065], [2.812, 0.336, 10.197], [4.628, 3.79, 15.281], [3.418, 9.474, 7.749], [6.68, 5.84, 15.718], [8.483, 7.932, 8.694], [2.152, 9.441, 15.568], [4.455, 5.193, 6.198], [5.246, 6.572, 5.836], [1.819, 4.564, 6.563], [3.228, 0.644, 13.0], [4.248, 5.209, 7.856], [3.606, 9.019, 15.008], [1.108, 3.525, 10.632], [3.536, 6.047, 11.975], [0.76, 4.885, 11.618], [0.328, 7.123, 9.159], [5.057, 4.304, 12.818], [8.261, 9.828, 12.52], [2.703, 3.753, 10.984], [0.644, 3.569, 9.067], [4.739, 2.2, 7.912], [10.146, 8.079, 6.785], [4.772, 8.794, 7.174], [8.043, 6.706, 12.234], [6.522, 4.073, 8.247], [7.016, 1.912, 6.635], [3.622, 9.763, 9.352], [6.17, 6.789, 8.294], [3.72, 0.713, 11.455], [5.922, 2.996, 7.156], [5.887, 7.631, 6.921], [8.05, 1.019, 10.479], [8.675, 8.676, 7.268], [3.312, 7.467, 14.617], [8.685, 10.321, 7.317], [0.568, 2.254, 11.463], [0.257, 4.085, 6.46], [2.465, 3.141, 7.084], [8.77, 3.324, 18.086], [2.119, 8.528, 7.602], [7.323, 1.287, 9.084], [10.026, 3.853, 7.913], [3.101, 0.407, 7.016], [5.366, 3.873, 5.896], [5.105, 5.566, 11.816], [0.922, 7.451, 7.665], [7.885, 2.054, 13.228], [7.842, 2.198, 11.602], [9.201, 5.213, 8.314], [2.376, 4.863, 12.182], [5.389, 5.166, 10.311], [3.167, 1.871, 7.764], [7.318, 8.254, 6.431], [8.918, 1.809, 22.281], [7.563, 8.813, 23.742], [2.312, 5.308, 23.752], [7.563, 5.308, 23.743], [8.931, 5.308, 22.274], [6.262, 3.556, 23.38], [8.931, 8.81, 22.273], [3.781, 5.631, 16.798], [8.652, 0.016, 18.168], [8.423, 8.752, 20.088], [1.016, 7.058, 23.381], [6.268, 7.059, 23.373], [2.781, 7.646, 18.036], [7.504, 0.073, 21.791], [5.113, 1.811, 23.809], [-0.628, 8.846, 18.336], [7.34, 6.907, 19.653], [2.255, 3.551, 21.8], [0.862, 1.778, 19.538], [1.008, 0.061, 23.388], [5.583, 7.195, 18.632], [3.447, 8.836, 20.151], [8.285, 7.332, 17.845], [0.636, -0.121, 17.816], [8.282, 7.076, 15.792], [-0.139, 1.809, 23.811], [4.784, 3.556, 21.996], [4.41, 8.87, 18.22], [2.04, 3.451, 19.682], [3.679, 5.309, 22.279], [-0.465, 3.556, 21.998], [5.123, 5.314, 23.801], [3.44, 3.47, 18.183], [7.394, 8.689, 15.284], [2.267, 7.061, 21.797], [4.782, 0.063, 21.997], [3.666, 1.81, 22.288], [6.218, 1.861, 19.81], [2.013, 0.086, 19.623], [0.756, 8.849, 19.894], [5.124, 8.807, 23.803], [8.745, 5.37, 19.797], [4.794, 7.06, 21.985], [8.231, 8.261, 12.623], [6.261, 0.062, 23.38], [6.065, -0.449, 18.468], [3.678, 8.81, 22.281], [-0.451, 5.108, 18.087], [2.304, 1.812, 23.769], [1.844, 7.086, 19.726], [7.505, 3.55, 21.792], [7.402, 3.516, 19.674], [-0.129, 5.312, 23.805], [6.026, 1.604, 16.495], [2.312, 8.812, 23.753], [3.368, 0.127, 18.153], [-0.465, 0.063, 21.998], [2.254, 0.072, 21.802], [4.73, 5.253, 18.55], [3.43, 5.385, 20.08], [1.01, 3.556, 23.388], [7.555, 1.811, 23.76], [9.177, 5.117, 16.14], [-0.455, 7.06, 21.988], [6.236, 5.232, 20.07], [7.518, 7.061, 21.787], [7.475, 0.251, 19.766], [-0.223, 1.777, 17.643], [0.376, 6.996, 18.154], [-0.129, 8.806, 23.804], [4.011, 9.951, 13.747], [8.686, 1.832, 20.21], [0.863, 3.637, 17.873], [1.093, 5.366, 15.876], [-0.399, 8.338, 16.041], [2.122, 4.486, 13.71], [7.777, 0.432, 13.642], [6.094, 3.823, 18.058], [0.333, 0.102, 15.0], [6.486, 2.583, 13.889], [4.744, 5.976, 15.047], [7.242, -0.047, 16.415], [10.312, 4.629, 14.127], [3.338, 1.791, 20.201], [2.461, 3.776, 16.215], [8.803, 6.018, 13.499], [4.817, 1.746, 18.246], [7.342, 3.531, 16.173], [1.629, 7.366, 16.268], [1.102, 2.022, 16.008], [0.927, 5.22, 19.81], [9.002, 1.292, 16.095]]}, "notes_on_the_results": {"known_limit": "Where our DFT code holds a lanthanide's 4f shell in the core, it uses pslibrary's PAW files with an added f projector. That projector was set by agreement with VASP, so a repeat in VASP isn't wholly independent. "}, "run_times": ["melt and quench of 2 cells with the learned potential PET-MAD, 64 runs (164 atoms): 2,552 to 5,030 s each on 4 vCPUs (AMD EPYC, Intel Xeon).", "r²SCAN relaxation in our DFT code, 128 runs (164 atoms): 147 to 1,136 s each on 16 vCPUs (AMD EPYC, Intel Xeon).", "HSE06 single point in our DFT code, 4 runs (164 atoms): 464 to 1,301 s each on 16 vCPUs (AMD EPYC, Intel Xeon)."]}